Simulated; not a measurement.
{"formula": "SrPd6Si6", "space_group": "Ibam", "property": "plasma frequency and Fermi velocity", "method": {"name": "r²SCAN", "program": "The DFT code and BoltzTraP2 26.3.1", "known_error": "In our tests on 28 metals, its plasma frequencies missed the measured ones by 13% in the median and were mostly too high, most of all in the magnets Fe and FeSn, at 1.7 and 2.6 times the measured."}, "notes": ["BoltzTraP2 interpolated the bands from 1634 irreducible k-points. The sums over the Fermi surface are at 300 K, without spin–orbit coupling. The plasma frequency is Drude's, unscreened. All electrons are taken to have one mean free path λ, which isn't calculated. Correlations that make electrons heavier are left out."], "structure": {"cell": {"a": 8.042, "b": 8.309, "c": 12.19}, "sites": [["Sr", "4a", 0, 0, 0.25], ["Pd", "8j", 0.1819, 0.0332, 0], ["Pd", "16k", 0.1382, 0.3584, 0.3193], ["Si", "8j", 0.0653, 0.7648, 0], ["Si", "16k", 0.1634, 0.3427, 0.117]], "relaxed_in": "r²SCAN", "starting_structure": "a calculated one from the Materials Project"}, "values": {"plasma_frequency_eV": 2.95, "rms_fermi_velocity_1e5_m_per_s": 4.34, "resistivity_times_mean_free_path_1e-16_ohm_m2": 26.4, "lowest_plasma_frequency_eV": 2.69, "highest_plasma_frequency_eV": 3.3, "resistivity_times_mean_free_path_along_best_axis_1e-16_ohm_m2": 23.0, "resistivity_times_mean_free_path_along_worst_axis_1e-16_ohm_m2": 31.6}, "ground_state": {"method": "r²SCAN", "program": "dft", "energy_above_hull_meV_per_atom": 0, "magnetic_order": "none"}, "notes_on_the_results": {"notes": ["The plasma frequency is 3.30 eV along b, 2.83 along c and 2.69 along a, with a root mean square of 2.95. On their own k-mesh, these sums have 0.28 states per eV and atom at the Fermi level.", "The resistivity times λ is 23.0 × 10⁻¹⁶ Ω m² along b, 26.1 along c and 31.6 along a, with a harmonic mean of 26.4."]}, "run_times": {"this_property": ["r²SCAN single point with band energies, 11 runs (26 atoms, 5×5×5 k-mesh): from 10 s (bands at 40 k-points) to 71 s (bands at 621 k-points) on 16 vCPUs, summing to 7.8 min.", "BoltzTraP2, band interpolation and Boltzmann transport, 5 runs (26 atoms): from 3 s (6 bands, 40 irreducible k-points) to 18 s (7 bands, 1,634 irreducible k-points) on 4 vCPUs (AMD EPYC), summing to 34 s.", "Together these used 2.1 vCPU-hours."]}}